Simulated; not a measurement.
{"formula": "BaPtTaO6", "space_group": "P312", "property": "Bader charges", "method": {"name": "r²SCAN, with Bader's analysis of the density", "program": "our DFT code", "known_error": "In our tests on over 100 crystals, our DFT code's and VASP's mean charges of an element differed by 0.01 e in the median, and by about 0.3 e at most, in perchlorates, where our DFT code's match a calculation with all the electrons."}, "notes": ["Sites are numbered by element in the order of the structure's list, and are given only where an element's atoms differ by 0.05 e or more.", "A range is over the atoms of one site, which the magnetic order or its distortion makes unlike.", "A Bader charge is not an oxidation state: in a salt it's usually smaller, and in an alloy it also counts how the atoms share the space.", "Our own script averages the atoms' charges, and gives any maximum of the density on a bond between two like atoms of a non-metal or metalloid to those atoms.", "Electrons between the atoms, as in an electride, count as an atom's unless the density has a maximum there.", "The values leave out spin–orbit coupling.", "The remaining notes are on the crystal's structure and ground state.", "Without a U, r²SCAN can turn an insulating oxide or halide with moments into a metal.", "The magnetic orders were compared without spin–orbit coupling, which is strong on Pt, and can change which is lowest.", "r²SCAN can give a metal moments that are too large, or that the real one lacks, and can choose the wrong order."], "caution": "The crystal's structure or ground state is in some doubt; see the notes after the results.", "structure": {"cell": {"a": 5.31, "c": 5.761}, "sites": [["Ba", "1a", 0, 0, 0], ["Pt", "1d", "1/3", "2/3", 0.5], ["Ta", "1f", "2/3", "1/3", 0.5], ["O", "6l", 0.3823, -0.0009, 0.6915]], "relaxed_in": "r²SCAN", "starting_structure": "a calculated one from the Alexandria database"}, "values": {"mean_charges_e": {"Ba": 1.71, "Pt": 1.81, "Ta": 2.99, "O": -1.09}, "charges_of_unlike_sites_e": {"O": {"from": -1.11, "to": -1.06}}, "mean_basin_volumes_Å3": {"Ba": 26.1, "Pt": 12.1, "Ta": 9.2, "O": 15.5}}, "ground_state": {"method": "r²SCAN", "program": "our DFT code", "energy_above_hull_meV_per_atom": 113, "magnetic_order": "ferromagnetic", "kind_of_order_is_decided_in_this_method": false}, "notes_on_the_results": {"notes": ["The remaining notes are on the crystal's structure and ground state.", "The magnetic order is undecided, since the lowest states are too close to rank with confidence.", "A distortion to a lower symmetry strains the crystal by up to 1.0% and shifts atoms by up to 0.04 Å, which is averaged out in the structure that is given.", "Spin–orbit coupling takes the ground state's density of states at the Fermi level from 0.15 to 0.25 per eV per atom."]}, "run_times": {"this_property": ["Our DFT code, r²SCAN single point with Bader charges (9 atoms, 700 k-points, spin-polarised): 45 s on 16 vCPUs (AMD EPYC)."]}}